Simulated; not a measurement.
{"what": "Modifying a surface, as before an etch: added O, on bare Ir(100)", "coverage": "24 O atoms in the cell, which is 20.4 per nm², or 3/2 for each (1×1) cell of the unreconstructed face", "series": "The coverage changes, through 1, 4, 8, 12, 16, 24 and 32 in the cell.", "method": "Plane-wave PAW DFT in our DFT code, with a smooth cutoff centred on 570 eV, a Γ-centred 3×3 mesh, a dipole correction, and Gaussian smearing of 0.2 eV, extrapolated to zero. Slabs and gases were relaxed in r²SCAN+rVV10. RPBE and rev-vdW-DF2 are single points on the r²SCAN+rVV10 structures and lattice, and of those only rev-vdW-DF2 has dispersion. The cell keeps the untreated lattice, so a modified layer can be strained. Energies have no zero-point, thermal or spin–orbit terms, and none is a barrier. Each slab's energy had a search for lower electronic states, spin-polarised ones included. Each gas is the lowest of a few shapes, in each functional's own lowest spin, which needn't be the measured ground state.", "starting_surface": "Ir₈₀, over 117.6 Å². The slab was cut from the bulk crystal, with 5 atomic layers. The lowest 2 are held at the bulk's places. It lacks any reconstruction that needs a larger cell or another number of atoms, which the real clean face can have.", "search": "Basin hopping with short anneals, on the learned potentials PET-MAD-XS and PET-MAD-S (1.6), which have no spin, tried 23,459 structures, with the added atoms on the surface, in its bonds and beneath it. From the lowest, 200 more were tried on another learned potential. The lowest structures on like materials were also tried here, first on a learned potential. The surface's own atoms could move, but none was added or lost. A structure didn't count if a molecule had come off, if two like added atoms had bonded, if one lay among the held atoms, or if it stood over 6 Å above the starting top. DFT calculated 20 of them and relaxed 3, with PET-MAD-S choosing the optimiser's steps. DFT ranked them without spin, apart from the few that had a search for lower states, and then tried 15 of the others again with spin. The lowest in this cell needn't be the real surface's form, nor one that it can reach.", "known_errors": "This kind's check against measurements passed for structures, and missed for energies and levels. In r²SCAN+rVV10, 25 bond lengths of adatoms on metals, Si and Ge were off by a mean 1.3% (0.03 Å), and the commonest site was right in all 30 layers, though for I on Ni(100) the lowest structure was a rebuilt one, and not the measured overlayer. It overbound H, O, Cl and I on metals by a mean 12% of the bond to the free atom (0.41 eV in 14 cases, against a mark of 8%), and by 28% in the four with a halogen. On those 14, rev-vdW-DF2 erred by 12% and RPBE by 5%. They take the lowest calculated coverage, which can be below the measured one. In r²SCAN+rVV10, eight changes of a work function, ionisation energy or electron affinity were off by a mean 38% (0.51 eV, against a mark of 25%), and 11 of 12 measured signs were right. The largest error was 87% (2.6 eV), for O on diamond, where the search found a rebuilt layer that the real surface needn't have. Against nine measured enthalpies of reactions among main-group gases, the bare electronic energies were off by a mean 2% (0.16 eV) in r²SCAN+rVV10, 8% in RPBE, 5% in rev-vdW-DF2 and 2% in HSE06. Against four of tungsten's fluorides, which also lack spin–orbit coupling, r²SCAN+rVV10 overbound by a mean 7% (0.9 eV). Removal energies haven't been checked against measurements, and aren't etch rates. They can jump by several eV between coverages, with how well the hole heals. Of about 1,600 whose remaining atoms another calculation also reached, a fifth were over 10% lower with the rest in its lowest known form. RPBE's removal energies can be far below the others'. In one test each on Si, TiN and HfO₂, relaxing the slabs in RPBE at its own volume raised them by 1, 5 and 19% (up to 0.65 eV), which closed under a fifth of that difference. A second search, twice as hard and from another seed, ended over 0.05 eV a cell above or below the first in 3 of 78 plain overlayers, and in 33 of 76 rebuilt layers. Those 33 differed by a median 3% of the mean reaction energy (0.04 eV), and four by over 10%. On the same structures and one k-point, VASP differed from our DFT code by a mean 0.7% in both 173 reaction energies (0.01 eV) and 100 removal energies (0.03 eV). Lower structures can still have been missed. A rebuilt layer's shift of levels depends on the structure that its search ended in, which all the methods share. In 76 such layers a second search moved it by a mean 22% (0.24 eV) in r²SCAN+rVV10, and by up to 2 eV, with a change of sign. It moved 78 plain overlayers' shifts by a mean 4%, and seven of those by 0.05 to 0.5 eV.", "doubts": ["Some of these results are doubtful; see the notes after them."], "lowest_structure_in_r²SCAN+rVV10": "Back bonds broken in the cell: 40. Added atoms that lie beneath a neighbour: 12. Atoms other than H, N, O, S and halogens that lie over 1.2 Å from the starting places that they best match: 8 Ir (up to 2.7 Å; 4 lifted by over 1.5 Å, and at most 2.3). With so many moved, another matching of the atoms could give far fewer broken and new bonds.", "reaction_energies_eV (negative is downhill)": [{"reaction": "1/2 O₂(g) → O(surface)", "mean_from_the_starting_surface": {"r²SCAN+rVV10": -1.42, "RPBE": -0.86, "rev-vdW-DF2": -1.34}, "methods_on_its_sign": "they agree", "mean_from_16_to_24_in_the_cell": {"r²SCAN+rVV10": -0.71, "RPBE": -0.05, "rev-vdW-DF2": -0.57}}, {"reaction": "O(g) → O(surface)", "mean_from_the_starting_surface": {"r²SCAN+rVV10": -4.25, "RPBE": -3.76, "rev-vdW-DF2": -4.42}, "methods_on_its_sign": "they agree"}, {"reaction": "H₂O(g) → O(surface) + H₂(g)", "mean_from_the_starting_surface": {"r²SCAN+rVV10": 1.07, "RPBE": 1.5, "rev-vdW-DF2": 1.09}, "methods_on_its_sign": "they agree"}], "taking_off_an_atom": {"about": "The energy to take one atom of the surface into the gas, alone or with ligands from within 5 Å. PET-MAD-S ranked up to 12 unlike atoms that have enough within that reach, mostly with only their own and the nearest others, and DFT relaxed what the easiest of those left behind. That had no further search, so each value is an upper bound on its reaction's energy in this cell. A lone atom was taken from a modified site. Bonds and moves are net changes, since a like atom can drop into the hole. Only these products were tried.", "from_this_surface": [{"leaves_as": "Ir(g)", "its_unpaired_electrons_in_r²SCAN+rVV10": 3, "energy_eV": {"r²SCAN+rVV10": 7.8, "RPBE": 5.94, "rev-vdW-DF2": 7.57}, "methods_on_the_sign": "they agree", "bonds_cut": {"Ir–O": 6, "Ir–Ir": 2}, "atoms_tried": 5, "largest_move_of_the_rest_Å": 0.34, "doubts": ["Some of these results are doubtful; see the notes after them."], "notes_on_the_results": {"doubts": ["It's magnetic in r²SCAN+rVV10 (0.7 μB over all atoms) but hardly or not at all in RPBE, so that may be r²SCAN's known excess of magnetism."]}}, {"leaves_as": "IrO₂(g)", "its_unpaired_electrons_in_r²SCAN+rVV10": 1, "energy_eV": {"r²SCAN+rVV10": 5.74, "RPBE": 2.76, "rev-vdW-DF2": 4.89}, "methods_on_the_sign": "they agree", "bonds_cut": {"Ir–Ir": 2, "Ir–O": 7}, "net_bonds_gained_by_the_rest": {"Ir–Ir": 1, "Ir–O": -1}, "its_ligands": "It had 2 of its 2 ligands already.", "atoms_tried": 5, "largest_move_of_the_rest_Å": 0.48, "doubts": ["Some of these results are doubtful; see the notes after them."], "notes_on_the_results": {"doubts": ["It's magnetic in r²SCAN+rVV10 (2.1 μB over all atoms) but hardly or not at all in rev-vdW-DF2, so that may be r²SCAN's known excess of magnetism.", "In r²SCAN+rVV10 the program warned of: unconfirmed state.", "In RPBE the program warned of: unconfirmed state.", "In rev-vdW-DF2 the program warned of: unconfirmed state."]}}, {"leaves_as": "IrO₃(g)", "its_unpaired_electrons_in_r²SCAN+rVV10": 1, "energy_eV": {"r²SCAN+rVV10": 5.45, "RPBE": 1.93, "rev-vdW-DF2": 4.48}, "methods_on_the_sign": "they agree", "bonds_cut": {"Ir–Ir": 2, "Ir–O": 8}, "net_bonds_gained_by_the_rest": {"Ir–Ir": 2, "Ir–O": -2}, "its_ligands": "It had 3 of its 3 ligands already.", "atoms_tried": 5, "largest_move_of_the_rest_Å": 1.06}], "from_the_starting_surface": [{"leaves_as": "Ir(g)", "its_unpaired_electrons_in_r²SCAN+rVV10": 3, "energy_eV": {"r²SCAN+rVV10": 8.32, "RPBE": 7.08, "rev-vdW-DF2": 8.44}, "methods_on_the_sign": "they agree", "bonds_cut": {"Ir–Ir": 8}, "atoms_tried": 1, "largest_move_of_the_rest_Å": 0.06}]}, "the_modified_layer": {"about": "All in r²SCAN+rVV10, as means over each group. For the surface's own atoms, two numbers are the values before and after the modification. Bonds are judged by distance. A back bond joins two of the starting surface's atoms, other than H and terminal groups, and counts as broken once it's 25% longer or another atom has gone into it. ICOHP (more negative for a stronger covalent bond, and not a bond energy) and the bond order ICOBI come from our DFT code's own, still provisional projection, and compare only between bonds of the same elements. Bader's charges are left out where their basins are in doubt. Löwdin's depend on the projection, and show only trends.", "added_atoms": [{"atoms": "8 O, bonded to 2 Ir", "height_over_those_Å": 1.03, "Bader_charge_e": -0.76, "Löwdin_charge_e": -0.58, "O–Ir": {"length_Å": 1.909, "range_Å": [1.84, 1.95], "ICOHP_eV": -5.1, "ICOBI": 0.65}}, {"atoms": "8 O, bonded to 3 Ir, with at least one of those over 0.6 Å above it", "height_over_those_Å": -0.17, "Bader_charge_e": -0.89, "Löwdin_charge_e": -0.69, "O–Ir": {"length_Å": 2.008, "ICOHP_eV": -3.62, "ICOBI": 0.44}}, {"atoms": "4 O, bonded to 4 Ir, with at least one of those over 0.6 Å above it", "height_over_those_Å": -0.01, "Bader_charge_e": -0.96, "Löwdin_charge_e": -0.71, "O–Ir": {"length_Å": 2.064, "range_Å": [2.04, 2.11], "ICOHP_eV": -2.98, "ICOBI": 0.34}}, {"atoms": "4 O, bonded to 3 Ir", "height_over_those_Å": 1.01, "Bader_charge_e": -0.82, "Löwdin_charge_e": -0.61, "O–Ir": {"length_Å": 2.031, "range_Å": [2.0, 2.08], "ICOHP_eV": -3.69, "ICOBI": 0.5}}], "lowest_and_highest_added_atom_over_the_starting_top_Å": [-0.36, 3.65], "mean_distance_to_the_nearest_like_added_atom_Å": {"O": 2.64}, "the_surface's_atoms": [{"atoms": "12 Ir, bonded to 1 O of the added atoms", "rise_Å": 0.0, "Bader_charge_e": [0.03, 0.3], "change_of_Löwdin_charge_e": 0.18, "back_bonds_an_atom": {"before": 10.7, "kept": 8.3, "broken": 2.3}, "kept_back_bonds": {"to": "Ir", "length_Å": [2.699, 2.705], "ICOHP_eV": [-1.46, -1.49], "ICOBI": [0.24, 0.257]}}, {"atoms": "4 Ir, bonded to 2 O of the added atoms", "rise_Å": 0.04, "Bader_charge_e": [-0.06, 0.58], "change_of_Löwdin_charge_e": 0.5, "back_bonds_an_atom": {"before": 8.0, "kept": 7.0, "broken": 1.0}, "kept_back_bonds": {"to": "Ir", "length_Å": [2.667, 2.68], "ICOHP_eV": [-1.61, -1.55], "ICOBI": [0.294, 0.283]}}, {"atoms": "4 Ir, bonded to 6 O of the added atoms", "rise_Å": 1.15, "Bader_charge_e": [-0.06, 1.67], "change_of_Löwdin_charge_e": 1.25, "back_bonds_an_atom": {"before": 8.0, "kept": 3.0, "broken": 5.0}, "kept_back_bonds": {"to": "Ir", "length_Å": [2.711, 2.851], "ICOHP_eV": [-1.69, -0.43], "ICOBI": [0.319, 0.085]}}, {"atoms": "4 lifted Ir, bonded to 6 O of the added atoms", "rise_Å": 2.26, "Bader_charge_e": [-0.06, 1.85], "change_of_Löwdin_charge_e": 1.45, "size_of_the_Hirshfeld_moment_μB": [0, 0.07], "back_bonds_an_atom": {"before": 8.0, "kept": 3.0, "broken": 5.0}, "kept_back_bonds": {"to": "Ir", "length_Å": [2.711, 2.85], "ICOHP_eV": [-1.69, -0.59], "ICOBI": [0.319, 0.166]}}], "broken_back_bonds_in_the_cell": 40, "the_cell's_net_and_summed_absolute_moments_μB": {"after": [0.43, 1.0]}}, "levels_eV": {"work_function_before_and_after": {"r²SCAN+rVV10": [5.73, 6.93], "RPBE": [5.4, 6.49], "rev-vdW-DF2": [5.8, 6.88]}, "its_change": {"r²SCAN+rVV10": 1.2, "RPBE": 1.09, "rev-vdW-DF2": 1.08}}, "other_structures": {"others_that_r²SCAN+rVV10_relaxed_to_within_0.01_to_0.2_eV_a_cell": 0}, "structure": {"about": "Relaxed in r²SCAN+rVV10, in Cartesian Å, and without its 32 deepest atoms.", "cell": [[10.844, 0.0, 0.0], [0.0, 10.844, 0.0], [0.0, 0.0, 27.0]], "added": ["O 6.78 2.12 13.24", "O 1.36 2.12 13.24", "O 9.49 1.96 13.03", "O 4.07 1.96 13.03", "O 8.10 10.43 12.12", "O 2.68 10.43 12.12", "O 0.03 10.43 12.12", "O 5.45 10.43 12.12", "O 8.11 3.45 11.00", "O 2.68 3.45 11.00", "O 0.03 3.45 11.00", "O 5.45 3.45 11.00", "O 6.78 7.95 10.98", "O 1.36 7.95 10.98", "O 9.49 7.98 10.95", "O 4.07 7.98 10.95", "O 9.49 1.11 10.59", "O 4.07 1.11 10.59", "O 6.78 1.04 10.39", "O 1.35 1.04 10.39", "O 5.42 9.61 9.23", "O 10.84 9.61 9.23", "O 2.72 9.61 9.23", "O 8.14 9.61 9.23"], "others": ["Ir 0.11 1.65 11.84", "Ir 5.54 1.65 11.84", "Ir 8.02 1.65 11.84", "Ir 2.60 1.65 11.84", "Ir 9.49 9.92 10.76", "Ir 4.07 9.92 10.76", "Ir 6.78 9.88 10.72", "Ir 1.36 9.88 10.72", "Ir 9.49 6.66 9.67", "Ir 4.07 6.66 9.67", "Ir 6.78 6.66 9.67", "Ir 1.36 6.66 9.67", "Ir 4.07 4.01 9.63", "Ir 9.49 4.01 9.63", "Ir 6.78 4.03 9.62", "Ir 1.36 4.03 9.62", "Ir 8.13 8.07 7.79", "Ir 2.71 8.07 7.79", "Ir 5.42 8.07 7.79", "Ir 10.84 8.07 7.79", "Ir 8.14 5.39 7.79", "Ir 2.71 5.39 7.79", "Ir 10.84 5.39 7.79", "Ir 5.42 5.39 7.79", "Ir 8.13 2.69 7.72", "Ir 2.71 2.69 7.72", "Ir 5.42 2.69 7.72", "Ir 10.84 2.69 7.72", "Ir 2.71 0.10 7.68", "Ir 8.13 0.10 7.68", "Ir 10.84 0.10 7.68", "Ir 5.42 0.10 7.68", "Ir 6.78 9.46 5.86", "Ir 1.36 9.46 5.86", "Ir 9.49 9.46 5.85", "Ir 4.07 9.46 5.85", "Ir 6.78 1.36 5.84", "Ir 1.36 1.36 5.84", "Ir 4.07 1.36 5.84", "Ir 9.49 1.36 5.84", "Ir 6.78 6.78 5.83", "Ir 1.36 6.78 5.83", "Ir 4.07 6.78 5.82", "Ir 9.49 6.78 5.82", "Ir 6.78 4.06 5.81", "Ir 1.36 4.06 5.81", "Ir 4.07 4.07 5.81", "Ir 9.49 4.07 5.81"]}, "notes_on_the_results": {"doubts": ["It's magnetic in r²SCAN+rVV10 (1.0 μB over all atoms) but hardly or not at all in RPBE, so that may be r²SCAN's known excess of magnetism."]}, "run_times": ["r²SCAN+rVV10 relaxation of the starting surface in our DFT code, with other functionals' single points (80 atoms): 6,289 s on 16 vCPUs (Intel Xeon).", "r²SCAN+rVV10 relaxations of a gas in our DFT code, with other functionals' single points, 7 runs (1 to 4 atoms): 29 to 1,806 s each on 8 vCPUs (AMD EPYC).", "r²SCAN+rVV10 relaxations with the treatment undone, in our DFT code (80 atoms): 222 s on 32 vCPUs (AMD EPYC).", "r²SCAN+rVV10 relaxations of the surfaces that products leave behind, in our DFT code, with other functionals' single points, 2 runs (79 to 100 atoms): 1,375 to 19,916 s each on 32 vCPUs (Intel Xeon, Intel Xeon 6975P-C).", "basin hopping on the learned potentials PET-MAD-XS and PET-MAD-S (1.6), 2 runs (104 atoms): 2,327 to 3,189 s each on 16 vCPUs (AMD EPYC).", "random changes to structures, with no calculation: 6 s on 4 vCPUs (Intel Xeon).", "relaxations with a learned potential, and not DFT, 2 runs (104 atoms): 1 to 22 s each on one shared H100.", "r²SCAN+rVV10 relaxations of a coverage's candidates in our DFT code, with other functionals' single points, 2 runs (104 atoms): 10,975 to 16,586 s each on 32 vCPUs (AMD EPYC, Intel Xeon)."]}